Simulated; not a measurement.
{"formula": "C16H16N6O8", "space_group": "C2", "property": "Bader charges", "method": {"name": "r²SCAN+rVV10, with Bader's analysis of the density", "program": "our DFT code", "known_error": "In our tests on over 100 crystals, our DFT code's and VASP's mean charges of an element differed by 0.01 e in the median, and by about 0.3 e at most, in perchlorates, where our DFT code's match a calculation with all the electrons."}, "notes": ["Sites are numbered by element in the order of the structure's list, and are given only where an element's atoms differ by 0.05 e or more.", "A Bader charge is not an oxidation state: in a salt it's usually smaller, and in an alloy it also counts how the atoms share the space.", "Our own script averages the atoms' charges, and gives any maximum of the density on a bond between two like atoms of a non-metal or metalloid to those atoms.", "The remaining notes are on the crystal's structure and ground state.", "In a crystal of molecules, the gap in r²SCAN+rVV10 was typically 35 to 45% narrower than by G₀W₀ in our tests."], "structure": {"cell": {"a": 12.465, "b": 7.516, "c": 10.092, "beta": 114.06}, "sites": [["C", "4c", 0.0164, 0, 0.1943], ["C", "4c", 0.046, 0.9823, 0.9667], ["C", "4c", 0.1021, 0.9304, 0.4269], ["C", "4c", 0.1041, 0.1158, 0.4138], ["C", "4c", 0.1496, 0.8472, 0.5615], ["C", "4c", 0.1521, 0.2261, 0.5343], ["C", "4c", 0.2011, 0.9567, 0.6815], ["C", "4c", 0.2022, 0.1427, 0.6683], ["H", "4c", 0.0256, 0.7332, 0.2575], ["H", "4c", 0.0324, 0.2794, 0.2243], ["H", "4c", 0.1025, 0.0994, 0.0071], ["H", "4c", 0.1466, 0.7045, 0.5734], ["H", "4c", 0.1514, 0.3694, 0.5233], ["H", "4c", 0.19, 0.8467, 0.0133], ["H", "4c", 0.2405, 0.8973, 0.7885], ["H", "4c", 0.2443, 0.2221, 0.7653], ["O", "4c", 0.0119, 0.5042, 0.7774], ["O", "4c", 0.1093, 0.8232, 0.0031], ["O", "4c", 0.1605, 0.3719, 0.9438], ["O", "4c", 0.1901, 0.5831, 0.8158], ["N", "4c", 0.047, 0.8645, 0.2872], ["N", "4c", 0.0509, 0.1526, 0.267], ["N", "4c", 0.1224, 0.4884, 0.8461]], "relaxed_in": "r²SCAN+rVV10", "starting_structure": "a measured one from the Crystallography Open Database"}, "values": {"mean_charges_e": {"C": 0.32, "H": 0.27, "O": -0.73, "N": -0.61}, "charges_of_unlike_sites_e": {"C1": 1.15, "C2": 0.63, "C3": 0.39, "C4": 0.39, "C5": 0.01, "C6": 0.01, "C7": -0.03, "C8": -0.03, "H1": 0.56, "H2": 0.55, "H3": 0.11, "H4": 0.09, "H5": 0.08, "H6": 0.63, "H7": 0.1, "H8": 0.09, "O1": -0.61, "O2": -1.17, "O3": -0.59, "O4": -0.53, "N1": -1.35, "N2": -1.36, "N3": 0.89}, "mean_basin_volumes_Å3": {"C": 9.2, "H": 4.7, "O": 16.2, "N": 11.1}}, "ground_state": {"method": "r²SCAN+rVV10", "program": "our DFT code", "energy_above_hull_meV_per_atom": 350, "magnetic_order": "none"}, "notes_on_the_results": {"notes": ["The basins leave out 3% of the cell, where the density is under 0.001 electrons per bohr³.", "The remaining notes are on the crystal's structure and ground state.", "Its volume ends 7% smaller than in the measured structure from which it began. The calculation leaves out thermal and zero-point expansion."]}, "run_times": {"this_property": ["Our DFT code, r²SCAN+rVV10 single point with Bader charges (46 atoms, 96 k-points): 26 s on 16 vCPUs (AMD EPYC)."]}}